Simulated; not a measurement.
{"formula": "SrLa2Sb2", "space_group": "P4/mbm", "property": "magnetic moments under pressure", "method": {"name": "r²SCAN+rVV10, from cells of slightly less and more volume with the shape and atoms relaxed, at 0 K", "program": "dft", "known_error": "In our tests of r²SCAN on three strongly magnetic metals, the net moment's fall with pressure was within 12% of the measured one in two of them, but three times too small in YFe₂, and in 29 crystals whose d ln m/d ln V was 1 or more, another meta-GGA found no magnetic order in half, and typically differed by a factor of two in the rest."}, "notes": ["The values leave out spin–orbit coupling."], "caution": "Some of these results are doubtful; see the notes after them.", "structure": {"cell": {"a": 8.756, "c": 4.391}, "sites": [["Sr", "2a", 0, 0, 0], ["La", "4h", 0.1515, 0.6515, 0.5], ["Sb", "4g", 0.3496, 0.8496, 0]], "relaxed_in": "r²SCAN+rVV10", "starting_structure": "a calculated one from the Alexandria database"}, "values": {"log_moment_slope_with_log_volume": 1.02, "hydrostatic_bulk_modulus_GPa": 50.9}, "ground_state": {"method": "r²SCAN+rVV10", "program": "dft", "energy_above_hull_meV_per_atom": 42, "magnetic_order": "antiferromagnetic"}, "notes_on_the_results": {"notes": ["With 2% less and more volume (steps of 0.02 in ln V), and the shape and atoms relaxed, in the same magnetic order, the pressure changes by +1.06 and −0.98 GPa, which is a bulk modulus of 50.9 GPa. Each 1% of volume changes a by 0.35% and c by 0.30%.", "The integral of the spin density's size, which is 0.16 μB per atom, changes by −2.09% when squeezed and by +1.98% when stretched, so d ln m/d ln V is 1.02.", "Its elastic constants didn't settle whether the structure is mechanically stable, and these results are for it with its symmetry kept.", "The remaining notes are on the crystal's structure and ground state.", "Only some starts reach its moments, and DFT often gives such a metal moments that the real one lacks, so this one's may not be real.", "In its magnetic order, a distortion strains the crystal by up to 0.4%, which is averaged out in the structure that is given."]}, "run_times": {"this_property": ["r²SCAN+rVV10 relaxation in a fixed cell, 6 runs (10 atoms, 256 k-points, spin-polarised): from 45 s (1 step) to 4.4 min (4 steps) on 16 vCPUs, summing to 15 min."]}}